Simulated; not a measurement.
{"formula": "BaSi7N10", "space_group": "Pc", "property": "core-level shift in X-ray photoemission", "of": {"line": "Ba 3d", "reference": "barium, in space group 229"}, "method": {"name": "r²SCAN without spin–orbit coupling, with a core electron taken out of one atom in a supercell of 72 atoms, and the valence electrons relaxed (ΔSCF). Our own script subtracts the reference crystal's result", "program": "VASP 6.6.1, with our DFT code and pydefect 0.10.1 for a charged supercell's images", "known_error": "In our tests on 31 lines of mostly covalent crystals with a gap and no oxygen or halogen, it missed the measured shifts by 0.3 eV on average, usually too high, and by about 0.9 in diamond, AlN and ZnS, while in ionic oxides most shifts were about 1 eV too high."}, "notes": ["The hole leaves the supercell charged. The screening part includes a correction of +0.53 eV for its periodic images, with the electrons' permittivity of 4.0 to 4.1 that our DFT code gives in r²SCAN.", "Counted from the valence band's top, as the known error's measurements of such crystals are too, a shift tells as much of that top as of the atom's charge. Counted from the Fermi level, as most spectra are, the line would lie higher by up to that top's real distance from the conduction band. The top is r²SCAN's, whose error differs between kinds of state, so a small shift between two crystals with unlike tops may be the functional's.", "A positive shift is a higher binding energy than the reference's. The initial-state part is from the level's depth in the ground state, and the screening part is positive where the hole is screened less well than in the reference. Satellites, vibrations and surfaces are left out.", "The level's depth is from the crystal's own cell, and the screening part from two runs of the supercell with the same settings, with the hole and without. There the hole's atom is a species of its own, and the others may have softer PAW files.", "The reference was calculated at its measured structure.", "The remaining notes are on the crystal's structure and ground state.", "The gap in r²SCAN is typically 20 to 30% too narrow, by our tests."], "structure": {"cell": {"a": 6.873, "b": 6.718, "c": 9.626, "beta": 106.22}, "sites": [["Ba", "2a", 0.0003, 0.0947, 0.0009], ["Si", "2a", 0.1103, 0.3759, 0.3648], ["Si", "2a", 0.2932, 0.3655, 0.6798], ["Si", "2a", 0.4202, 0.0269, 0.3442], ["Si", "2a", 0.476, 0.3713, 0.9851], ["Si", "2a", 0.603, 0.0276, 0.6563], ["Si", "2a", 0.6635, 0.3814, 0.2888], ["Si", "2a", 0.8508, 0.3939, 0.5996], ["N", "2a", 0.0718, 0.3885, 0.5407], ["N", "2a", 0.2154, 0.159, 0.3417], ["N", "2a", 0.2559, 0.4156, 0.8487], ["N", "2a", 0.3913, 0.1324, 0.6963], ["N", "2a", 0.4616, 0.4629, 0.1487], ["N", "2a", 0.5137, 0.1171, 0.0003], ["N", "2a", 0.6379, 0.1307, 0.307], ["N", "2a", 0.6744, 0.4996, 0.9486], ["N", "2a", 0.8009, 0.1678, 0.6546], ["N", "2a", 0.881, 0.4223, 0.2352]], "relaxed_in": "r²SCAN", "starting_structure": "a calculated one from the Materials Project"}, "values": {"binding_energy_from_the_valence_band_top_eV": 779.55, "binding_energy_shift_eV": -0.95, "initial_state_part_eV": -2.81, "screening_part_eV": 1.86, "counted_from": "the valence band's top", "reference_counted_from": "the Fermi level"}, "ground_state": {"method": "r²SCAN", "program": "our DFT code", "energy_above_hull_meV_per_atom": 0, "magnetic_order": "none"}, "run_times": {"this_property": ["Our DFT code, r²SCAN DFPT permittivity and Born charges with their ground state (36 atoms, 24 k-points, further k-points of its own for the field's response): 26 s on 16 vCPUs (AMD EPYC).", "pydefect, image-charge correction: 2 s on 4 vCPUs (Intel Xeon).", "Its runs, timed or not, include those on its reference."]}}